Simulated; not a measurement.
{"formula": "CoPtZn2", "space_group": "Fm-3m", "property": "optical response and colour of a metal", "method": {"name": "r²SCAN", "program": "dft", "known_error": "In our tests on 21 metals, its reflectance near 633 nm missed the measured one by 4 percentage points in the median, but by 19 to 28 in copper, TiN and AuAl₂, and in an earlier test by 38 in VN."}, "notes": ["The spectrum is that of independent particles, without local fields or spin–orbit coupling. The free electrons' damping isn't calculated, but taken as 0.1 eV. The transitions between bands are smeared by 0.1 eV, and their lifetimes, which would smooth peaks and dips, are left out.", "A reflectance is a flat surface's at normal incidence, and the colour is that of its mirror reflection in daylight. They and ε are means over polarisations. The film is free-standing and has that mean ε, and the sunlight is AM1.5G. The sphere is far smaller than the wavelength, and a value for a range is a mean over photon energy.", "These are the figures of the magnetic order that is given, and can change much with that order. The plasma energy and colour can be far off if the moments are false. Its magnetic order, with its orbitals, has less symmetry than the structure, and so adds to any difference between polarisations. Domains, or warmth, would average that part out.", "The lowest plasmon is taken as the first energy at which ε₁ rises through zero with an ε₂ under 2, or under 5 if that zero is sharp. The strongest peak of energy loss can lie far higher. Over 8 eV ε₁ often grazes zero, so the plasmon can be many eV wide, and another zero could have counted. Its energy hasn't been tested against measurement.", "The remaining notes are on the crystal's structure and ground state.", "r²SCAN puts the magnetic metals Cr, Fe and Co too low in energy beside many of their compounds, so one that has been made can seem unstable, most of all where that element is among its competing phases.", "r²SCAN can give a metal moments that are too large, or that the real one lacks, and can choose the wrong order."], "structure": {"cell": {"a": 5.967}, "sites": [["Co", "4a", 0, 0, 0], ["Pt", "4b", 0.5, 0.5, 0.5], ["Zn", "8c", 0.25, 0.25, 0.25]], "relaxed_in": "r²SCAN", "starting_structure": "a calculated one from the Open Quantum Materials Database"}, "values": {"unscreened_plasma_energy_of_free_electrons_eV": 5.49, "polarisation_of_plasmon_and_onset": "in the direction in which the crystal conducts best", "lowest_plasmon_eV": 13.98, "interband_onset_eV": null, "reflectance_percent": {"450 nm": 59, "550 nm": 63, "633 nm": 70, "650 nm": 70}, "permittivity_at_633_nm": {"ε1": -14, "ε2": 17}, "interband_ε2": {"0.5 eV": 35, "0.75 eV": 47, "1 eV": 58, "1.25 eV": 42, "1.5 eV": 31, "2 eV": 16, "3 eV": 8.1, "5 eV": 7.0}, "plasmonic_quality_−ε1/ε2_at_633_nm": 0.8, "colour_CIELAB": {"L*": 84, "a*": 3, "b*": 4, "C*": 5}, "sunlight_absorbed_by_an_opaque_piece_percent": 32, "daylight_through_a_10_nm_film_percent": 28, "width_of_hyperbolic_range_eV": null, "absorption_of_a_small_sphere_in_water_um2_per_um3": {"400 to 700 nm": 20, "700 to 1350 nm": 3.6}, "mean_interband_ε2_from_800_to_2500_nm": 43}, "ground_state": {"method": "r²SCAN", "program": "dft", "energy_above_hull_meV_per_atom": 61, "magnetic_order": "antiferromagnetic"}, "notes_on_the_results": {"notes": ["The free electrons' plasma energy is 5.49 eV (6.0 at 42° from a, 6.0 at 36° from b and 4.2 at 55° from c). The plasmon is given for light polarised in the direction in which the crystal conducts best. That polarisation's ε₁ first rises through zero at 4.16 eV, but with an ε₂ of 6.0 that is too damped to count as a plasmon. The lowest zero that is sharp, or has little loss, is the plasmon at 13.98 eV.", "Up to 8 eV, the mean ε₂ of the transitions between bands has a local peak of 58 at 1.0 eV. For light polarised in the direction in which the crystal conducts best, the ε₂ of the transitions between bands is already over 1 at 0.3 eV, the lowest energy that is looked at, so no onset is given. A clear window, in which it stays under 1 just above the plasmon, is looked for only where the plasmon lies under 5 eV.", "At 633 nm, depending on the polarisation, the reflectance runs from 67 to 76%, a contrast of 9 points.", "The absorption of a small sphere of it in water has no strong, clear peak between 0.5 and 5 eV, but rises to 54 μm² per μm³ by 5 eV. The sphere's plasmon needs ε₁ near −3.5 and a small ε₂.", "From 0.53 eV to 0.99 eV, ε₁ is negative for one polarisation and positive for another, and that is the widest of several such stretches. But to count as hyperbolic it has to be larger in size than ε₂ in both, and no such range is 0.05 eV wide. Within that stretch it comes nearest at 0.64 eV, where ε is −55 + 41i at 35° from c and 30 + 62i at 55° from c.", "The order of its spins splits polarisations that the structure makes alike, so its contrast between polarisations and any hyperbolic range may owe something to that order, and aren't given as values."]}, "run_times": {"this_property": ["r²SCAN single point with independent-particle optics (8 atoms, 864 k-points, 115 bands, k·p interpolation between the k-points, spin-polarised): 2.5 min on 4 vCPUs (AMD EPYC)."]}}